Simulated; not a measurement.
{"formula": "Th3N4", "space_group": "R-3m", "property": "relaxed structure and ground state", "method": {"name": "r²SCAN+rVV10", "program": "dft", "spin_orbit_shift_from": {"band gap": "r²SCAN+rVV10+SOC", "formation energy": "r²SCAN+rVV10+SOC"}, "in_general": "The crystal is relaxed with density functional theory in a plane-wave PAW code, using r²SCAN+rVV10, with spin. That is r²SCAN, a meta-GGA functional, with the nonlocal rVV10 term for dispersion forces. DFT starts from a learned potential's guess (PET-MAD or PET-OMat) where that lies near the starting structure, and from the starting structure too where the guess goes far. A few collinear magnetic orders are tried wherever a moment survives, and the relaxation keeps the starting symmetry unless such an order lowers it. All this is at 0 K, for perfectly ordered crystals, without zero-point energy, spin–orbit coupling or a Hubbard U."}, "notes": ["Thorium has no stable isotope, so this crystal is radioactive."], "values": {"volume_Å3_per_atom": 16.83, "density_g_per_cm3": 10.6, "formation_energy_eV_per_atom": -1.898, "cohesive_energy_eV_per_atom": 7.36, "band_gap_eV": 1.73, "least_direct_gap_eV": 2.17, "formation_energy_with_spin_orbit_eV_per_atom": -1.9, "band_gap_with_spin_orbit_eV": 1.63, "magnetic_order": "none"}, "structure": {"cell": {"a": 3.868, "c": 27.27}, "sites": [["Th", "3a", 0, 0, 0], ["Th", "6c", 0, 0, 0.2221], ["N", "6c", 0, 0, 0.1324], ["N", "6c", 0, 0, 0.3771]], "relaxed_in": "r²SCAN+rVV10", "starting_structure": "a measured one from the Crystallography Open Database", "before_relaxation": {"space_group": "R-3m", "cell": {"a": 3.875, "c": 27.39}, "sites": [["Th", "3a", 0, 0, 0], ["Th", "6c", 0, 0, 0.2221], ["N", "6c", 0, 0, 0.132], ["N", "6c", 0, 0, 0.3766]]}}, "measured": ["Measured at an unlisted temperature: a = 3.875 Å and c = 27.390 Å (Bowman and Arnold, Acta Crystallographica B 27, 243, 1971; COD 2107066). The relaxed volume is 0.8% smaller. In the measured cell, the relaxed fractional coordinates put every atom within 0.02 Å of its measured place."], "notes_on_the_results": {"notes": ["Relaxed Th₃N₄: space group R-3m, 7 atoms in the primitive cell, 16.83 Å³ per atom, 10.60 g/cm³", "Neighbours: Th1 has 6 N at 2.53 Å and 12 Th (6 at 3.77 and 6 at 3.87 Å) [ThN₆ octahedron, angles 80 to 100°]. Th2 has 7 N (3 at 2.31, 1 at 2.45 and 3 at 2.89 Å) and 12 Th (3 at 3.76, 3 at 3.77 and 6 at 3.87 Å). N1 has 4 Th (3 at 2.31 and 1 at 2.45 Å). N2 has 6 Th (3 at 2.53 and 3 at 2.89 Å).", "Formation energy: −1.898 eV per atom, from fcc Th (space group Fm-3m) and N₂ molecules.", "Cohesive energy: 7.36 eV per atom, from free atoms. The elements' own are Th 6.35, N 4.80. Th's measured enthalpy of sublimation is 6.2 eV (the OECD NEA's Chemical Thermodynamics). The method's error in an element's own can carry over to a compound's. The calculated values leave out spin–orbit coupling, which hardly changes the cohesive energy of this crystal. That estimate combines the change in its formation energy with those in the elements' own cohesive energies.", "Magnetism: no moments survive from a start with parallel spins.", "Band gap (r²SCAN+rVV10): 1.73 eV, indirect, from a point near k = (0.31, 0.35, 0.81) to the zone-boundary point k = (0, 0.5, 1). The least direct gap is 2.17 eV, at a point near k = (0.29, 0.35, 1). Here k is in the reciprocal axes of the conventional cell.", "Band gap in r²SCAN+rVV10, with spin–orbit coupling: 1.63 eV, against 1.73 eV without it. With it the least direct gap is 2.07 eV.", "In r²SCAN+rVV10 the coupling lowers the formation energy by 0.002 eV per atom, to −1.900."]}, "run_times": {"this_calculation": ["r²SCAN+rVV10 single point, 3 runs (7 atoms): from 4 s (64 k-points) to 8 s (432 k-points) on 4 vCPUs (AMD EPYC), summing to 18 s.", "r²SCAN+rVV10 relaxation (7 atoms, 100 k-points, 7 steps): 8 s on 4 vCPUs (AMD EPYC).", "r²SCAN+rVV10 single point with band energies, 3 runs (7 atoms, 100 k-points): from 7 s (bands at 19 k-points) to 11 s (bands at 61 k-points) on 4 vCPUs (AMD EPYC), summing to 27 s.", "r²SCAN+rVV10+SOC single point with band energies (7 atoms, 64 k-points, bands at 12 k-points): 7 s on 4 vCPUs (AMD EPYC).", "Together these used 4.0 vCPU-minutes."]}}